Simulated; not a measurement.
{"material": "amorphous Al₆₁Mg₂₃B₁₆ oxynitride with 47% N", "nominal_atomic_percent": {"Al": 28.75, "B": 7.54, "Mg": 10.84, "N": 24.85, "O": 28.02}, "how_its_cells_were_made": "The learned potential PET-MAD-S 1.6 cooled 6 melts of about 102 atoms (starting temperature 3300 to 3900 K) at 91 to 110 K/ps, with its pressure corrected to DFT's, to 45% of their starting temperature, and then to 300 K in a few ps. VASP, in r²SCAN+rVV10 without spin, then relaxed each glass's atoms and volume at 0 K. Springs kept the hot anions from pairing. So fast a quench leaves more disorder than a real glass has, and the composition may really crystallise or unmix.", "caution": "Some of these results are doubtful; see the notes after them.", "cells": 6, "density": {"method": "The volume that VASP's r²SCAN+rVV10 gave after the learned potential's quench.", "known_error": "It was 4% from the measured density (root mean square) in 45 oxide glasses and dense films.", "g_per_cm3": 2.84}, "thermal_conductivity": {"method": "Calculated by the harmonic theory of Allen and Feldman, in r²SCAN+rVV10 without spin, by our plane-wave PAW DFT code. That relaxed each cell's atoms again at its volume, to 0.003 eV/Å, and found its force constants by perturbation theory, at 500 eV and Γ. They were interpolated to 4×4×4 wavevectors, with the long-ranged forces of the Born charges. A mode's diffusivity sums its couplings to the others by the heat flux, and we gave that sum's delta function a Gaussian's standard deviation of 1.5 to 1.6 meV, which is four spacings of the lower half of the modes. The modes have Bose–Einstein statistics, and the structure is frozen at every temperature. Anharmonicity, the long free paths of sound waves, any electrons' heat and a film's interfaces are left out.", "known_error": "It usually reads low, and it failed its check on films. For about 55 bulk oxide glasses at room temperature, it gave a median 0.8 of the measured value, and 0.65 to 1.1 for eight in ten. About a quarter of those were measured as diffusivities, which we multiplied by our own heat capacities. For 19 oxide and nitride films the median was 0.8 too, but that range was 0.5 to 1.6, and it predicted the changes between one laboratory's films no better than assuming none. In–Zn and In–Ga–Zn oxides read 0.45 to 0.75, and no oxide of Hf or Zr could be checked. Other temperatures are nearly unchecked, and the cold values can be much lower still, as Si₃N₄'s was at 100 K.", "numerical_tests": "In tests on three to fourteen oxide cells each, other k-points, a higher cutoff or HSE06 moved the value at 300 K by under 2%. Twice the atoms moved Al₂O₃'s by 2%, and SiO₂'s by −1 ± 8%. VASP's force constants, with our own sum, agreed within 3% in two cells.", "cautions": ["Some of these results are doubtful; see the notes after them."], "at_300_k_w_per_m_k": 1.32, "its_standard_error_over_the_cells": 0.02, "by_cell_at_300_k_w_per_m_k": {"1": 1.31, "2": 1.33, "3": 1.36, "4": 1.38, "5": 1.22, "6": 1.33}, "thermal_diffusivity_at_300_k_mm2_per_s": 0.57, "by_temperature_w_per_m_k": {"100 K": 0.541, "150 K": 0.839, "200 K": 1.06, "250 K": 1.21, "300 K": 1.32, "400 K": 1.46, "500 K": 1.54, "600 K": 1.59}, "notes_on_the_results": {"cautions": ["In cells 1, 2, 3, 4 and 6, halving or doubling the Gaussian changes the value at 100 K by 11 to 14%."]}}, "minimum_thermal_conductivity": {"method": "Cahill and Pohl's formula, for comparison, with the speeds of sound from Voigt's averages of VASP's r²SCAN+rVV10 elastic constants. For those a learned potential proposed how the ions follow a strain.", "known_error": "For about 75 oxides and nitrides, the value at 300 K was a median 1.0 times the measured one, and 0.7 to 1.6 for eight in ten. Such cells' Young's moduli average about a fifth under the measured ones, so the speeds are probably a tenth low.", "longitudinal_and_transverse_speeds_km_per_s": [8.39, 4.64], "at_300_k_w_per_m_k": 1.4, "at_high_temperature_w_per_m_k": 2.0}, "thermodynamics": {"method": "Our harmonic sums over the same r²SCAN+rVV10 modes of our DFT code, at constant volume.", "known_error": "They weren't checked against measurements. They leave out anharmonicity, expansion, the glass transition and the configurational entropy.", "heat_capacity_j_per_g_k": {"100 K": 0.233, "150 K": 0.414, "200 K": 0.575, "250 K": 0.708, "300 K": 0.815, "400 K": 0.966, "500 K": 1.06, "600 K": 1.12}, "vibrational_entropy_at_300_k_j_per_k_and_mole_of_atoms": 12.8, "zero_point_energy_mev_per_atom": 96.0}, "vibrations": {"method": "Our sums over the same harmonic r²SCAN+rVV10 modes and Allen–Feldman diffusivities of our DFT code, with the cells pooled. A participation ratio is 1 where all atoms share a mode's energy equally.", "known_error": "They weren't checked against measurements. In four cells of various glasses, VASP's wavenumbers agreed within about 5 cm⁻¹ (root mean square). So small a cell describes the lowest band poorly, and overstates a localised mode's participation ratio.", "columns": ["per cent of the modes", "their mean diffusivity in mm²/s", "per cent of the conductivity at 300 K", "their mean participation ratio at Γ", "per cent of the infrared intensity at Γ, by the Born charges of every cell"], "by_wavenumber_per_cm": {"0 to 100": [1.9, 1.665, 8.8, 0.23, 0.3], "100 to 200": [10.7, 0.808, 23.1, 0.42, 1.7], "200 to 300": [14.4, 0.71, 25.4, 0.45, 3.6], "300 to 400": [13.7, 0.621, 19.0, 0.46, 5.8], "400 to 500": [12.0, 0.467, 10.9, 0.45, 8.5], "500 to 600": [11.5, 0.33, 6.2, 0.39, 12.7], "600 to 700": [10.3, 0.223, 3.1, 0.3, 15.9], "700 to 800": [9.8, 0.206, 2.1, 0.23, 18.3], "800 to 900": [6.9, 0.215, 1.2, 0.17, 9.8], "900 to 1000": [3.5, 0.107, 0.2, 0.07, 3.8], "1000 to 1100": [1.1, 0.081, 0.0, 0.05, 3.8], "1100 to 1200": [1.4, 0.076, 0.0, 0.04, 3.0], "1200 to 1300": [1.1, 0.064, 0.0, 0.03, 5.5], "1300 to 1400": [1.0, 0.097, 0.0, 0.03, 3.5], "1400 to 1500": [0.3, 0.083, 0.0, 0.02, 1.0], "1700 to 1800": [0.1, 0.035, 0.0, 0.02, 0.8], "1800 to 1900": [0.3, 0.028, 0.0, 0.02, 1.8]}}, "dielectric_response": {"method": "Perturbation theory in r²SCAN+rVV10 by our DFT code, on a shifted 2×2×2 mesh, with the ions' part from the harmonic modes at Γ. One soft mode can dominate that part in a cell, so these are medians over every cell.", "known_error": "These weren't themselves checked against measurements. In 356 oxide cells both constants were a median 2% above those of a method in VASP, whose static constant erred by about 25% against measured oxides. That one was 1.6 to 1.8 times too high for five of nine films with much La or Zr, and only 0.4 to 0.6 of the four highest measured constants, those of Nb₂O₅, SrTa₂O₆, LaLuO₃ and a bismuth borate.", "electronic_dielectric_constant": 3.37, "static_dielectric_constant": 8.88, "mean_born_charges_e": {"Al": 2.6, "B": 1.84, "Mg": 2.03, "N": -2.23, "O": -1.96}}, "notes_on_the_results": {"caution": ["In these cells, as last relaxed in r²SCAN+rVV10 by our DFT code, boron has only two neighbours within 2 Å at 7 of 46 sites. The learned potential's fast quench often leaves such atoms, which a real glass needn't have. In r²SCAN+rVV10, cells with them typically have a harmonic mode at 1,800 to 2,100 cm⁻¹, which cells without them lack."]}, "run_times": ["r²SCAN+rVV10 relaxation, perturbation theory with a field and Allen–Feldman sums in our DFT code, 6 runs (95 to 104 atoms): 331 to 508 s each on 16 vCPUs (AMD EPYC)."]}